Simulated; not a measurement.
{"formula": "TbBi2O4Br", "space_group": "P4/mmm", "property": "orbital make-up of the electronic states", "method": {"name": "r²SCAN, with Löwdin's projections of the states", "program": "our DFT code", "known_error": "In our tests on 61 crystals, our DFT code and VASP agreed within 0.05 eV on a centre and 1 point on a share nine times in ten, but another choice of orbitals often changes a share by 10 to 60% of itself, and typically moves a centre by 0.1 eV, or by 0.3 for an early metal's d and 0.7 for a metal's p."}, "notes": ["Our DFT code projects the states on free atoms' orbitals, made orthogonal by Löwdin's method, and our own script averages over energy, so counts and shares are approximate.", "A shell's centre is the mean energy of the middle 80% of its filled states, over all its element's atoms, and its marks are the means around their 10% and 90% points. Its count includes its share of the bonds, so a formally empty shell has one too.", "What a shell has below the lowest energy that is counted, as in the 2s bands of N, O and F, is left out, so its count can be short.", "Energies are from the valence-band top, and states are counted down to −12 eV, or −17 for Bi 6s. A shell may have gaps between its marks, so its centre is a mean and needn't be a level. Weight in a distant band can pull a mark far out, and the centre too.", "The shares of the highest filled and the lowest empty state are means over any states that are degenerate with them. Those within 0.3 eV can differ, since a flatter band nearby can outweigh that state.", "The rest of the states lies in shells that aren't named, such as most elements' outer s, or in no orbital, as between the atoms. Most metals' empty p shells aren't projected on, so their neighbours' counts and shares take in part of that weight.", "The d shell of Tb is wide enough to take in part of the neighbours' states, so its weight in the filled states can be too high.", "These states are calculated without spin–orbit coupling, which would split Bi 6p and Br 4p.", "The remaining notes are on the crystal's structure and ground state.", "Tb is calculated as trivalent, with its 4f electrons held in the core, so their moment and levels are left out. Its PAW file is pslibrary's, regenerated with an added f projector that was set by agreement with VASP.", "Tb's filled 4f level can really lie above the anions' bands, and narrow the gap greatly.", "The gap in r²SCAN is typically 20 to 30% too narrow, by our tests.", "With spin–orbit coupling a gap in r²SCAN is usually too narrow, so it needn't be nearer the real one than the gap without.", "The ground state's values with spin–orbit coupling are our DFT code's without it, plus the changes that VASP finds in r²SCAN, since our DFT code can't add it with our PAW files that hold 4f electrons in the core."], "caution": "The crystal's structure or ground state is in some doubt; see the notes after the results.", "values": {"filled_shells": {"Tb 5d": {"electrons_per_atom": 1.1, "centre_eV": -3.02, "lower_mark_eV": -4.9, "upper_mark_eV": -1.2}, "Bi 6s": {"electrons_per_atom": 1.7, "centre_eV": -8.31, "lower_mark_eV": -10.1, "upper_mark_eV": -1.3}, "Bi 6p": {"electrons_per_atom": 1.4, "centre_eV": -3.47, "lower_mark_eV": -4.6, "upper_mark_eV": -1.3}, "O 2p": {"electrons_per_atom": 5.0, "centre_eV": -2.38, "lower_mark_eV": -4.9, "upper_mark_eV": -0.9}, "Br 4p": {"electrons_per_atom": 5.6, "centre_eV": -1.7, "lower_mark_eV": -3.5, "upper_mark_eV": -0.8}}, "shares_within_0.3_eV_of_the_valence_band_top_percent": {"O 2p": 54, "Br 4p": 24, "Bi 6s": 13, "Bi 6p": 7, "Tb 5d": 1, "the rest": 1}, "shares_within_0.3_eV_of_the_conduction_band_bottom_percent": {"Bi 6p": 75, "Bi 6s": 3, "O 2p": 3, "Tb 5d": 3, "Br 4p": 2, "the rest": 15}, "shares_of_the_highest_filled_state_percent": {"O 2p": 51, "Br 4p": 25, "Bi 6s": 15, "Bi 6p": 8, "Tb 5d": 1, "the rest": 1}, "shares_of_the_lowest_empty_state_percent": {"Bi 6p": 78, "Bi 6s": 3, "Tb 5d": 3, "O 2p": 1, "the rest": 16}}, "structure": {"cell": {"a": 3.886, "c": 9.265}, "sites": [["Tb", "1a", 0, 0, 0], ["Bi", "2h", 0.5, 0.5, 0.2683], ["O", "4i", 0, 0.5, 0.1497], ["Br", "1b", 0, 0, 0.5]], "relaxed_in": "r²SCAN", "starting_structure": "a measured one from the Crystallography Open Database"}, "ground_state": {"method": "r²SCAN", "program": "our DFT code", "energy_above_hull_meV_per_atom": 0, "magnetic_order_without_4f_moments": "none"}, "notes_on_the_results": {"notes": ["The remaining notes are on the crystal's structure and ground state.", "The ground state's band edges weren't searched for again with spin–orbit coupling, so its gap with that may be too wide."]}, "run_times": {"this_property": ["Our DFT code, r²SCAN single point with density of states (8 atoms, 147 k-points, 1,176-point k-mesh for the density of states): 7 s on 16 vCPUs (AMD EPYC)."]}}